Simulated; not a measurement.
{"series": "on α-cristobalite SiO₂(101) with 4.9 single silanols per nm²: first Si₂Cl₆ binds at O–H and loses Cl as HCl; and in this step H₂O replaces the grafted group's Cl with OH, releasing HCl, with or without a helper, whose own adsorption counts in energies from the gas", "what_changes": "the helping molecule", "about": "These values are gathered from the members' own records, and the series may have further members that aren't given here. A pair of members is compared in the methods that have both. The methods disagree on it if two put it in opposite orders, each by more than any stated margin, and it's otherwise too close to tell if one is within that margin. Signs are counted likewise. A percentage is null where the mean size is within the margin. Agreement between methods doesn't show that they're right.", "quantities": [{"quantity": "the adsorption energy, in eV", "methods_and_checks": ["Plane-wave PAW DFT on slabs in VASP 6.6.1, with no zero-point terms. A learned potential proposed the structures, r²SCAN+rVV10 converged them, and any other method is a single point on those. This sort of step missed our check against measurements. Against 4 measured apparent activation energies, of silanes with silica's OH and of water with Al–CH₃, with zero-point terms added, r²SCAN+rVV10 was off by 0.27 eV on average (31% of their mean size), and too low in 2. On the same structures the error was 0.26 eV (30%) in HSE06-D3(BJ), 0.28 eV (33%) in rev-vdW-DF2, 0.48 eV (56%) in RPBE. Of 5 differences over 0.3 eV between those cases, r²SCAN+rVV10 had the right sign in 3, and was off by 0.45 eV (55%) on average. One reference was measured in supercritical CO₂, and one is our slope through two measured rates. No barrier of a metal precursor, or on a nitride, was checked. As a rough test of energies, one molecule's ligand exchanges in r²SCAN+rVV10 released this share of a whole cycle's measured heat, which includes the film's condensation: 72% for Al₂O₃. These checks, and any counts of repeated searches, are from calculations in our DFT code, another code. On our DFT code's structures for 81 cases, VASP's barriers and energies differed from that code's by a mean 0.016 eV in r²SCAN+rVV10 (1.4% of their mean size), by 0.009 eV or less in HSE06-D3(BJ) and RPBE (under 1%), and by 0.031 eV in rev-vdW-DF2 (3%). In the 38 quickest of 64 cases that were repeated whole, r²SCAN+rVV10's values differed by a median 0.013 eV (1%). But three of those searches ended with another path or site, and had values up to fourfold, or 1.5 eV, apart. RPBE has no dispersion term, so can put a state that dispersion binds, as it does a large adsorbed molecule, far too high. The methods' agreement is therefore also counted without it. A value “on a cluster” is a hybrid's on the slab, corrected to the named method on a cluster that is cut from it, and so isn't independent of that hybrid's."], "members": [{"member": "one NH₃ from the gas, which leaves bound to the hydrogen halide", "r²SCAN+rVV10": -1.31, "CCSD(T) on a cluster": -1.2, "HSE06-D3(BJ)": -1.26, "rev-vdW-DF2": -1.23, "RPBE": -0.68, "ωB97M-V on a cluster": -1.22}, {"member": "one NMe₃ from the gas, which leaves bound to the hydrogen halide", "note": "Its own record lists a doubt. Its path starts with one bond already parted, for which no saddle was located. Its barrier is out of a deeper well, in which a bond has already changed.", "r²SCAN+rVV10": -1.52, "CCSD(T) on a cluster": -1.43, "HSE06-D3(BJ)": -1.47, "rev-vdW-DF2": -1.45, "RPBE": -0.63, "ωB97M-V on a cluster": -1.42}], "agreement": {"margin": 0.03, "all methods but CCSD(T) on a cluster and RPBE and ωB97M-V on a cluster": {"on_each_member's_sign": {"agree": 2, "disagree": 0}, "on_each_pair's_order": {"agree": 1, "disagree": 0}}, "all methods": {"on_each_member's_sign": {"agree": 2, "disagree": 0}, "on_each_pair's_order": {"agree": 0, "disagree": 1}}, "HSE06-D3(BJ) against r²SCAN+rVV10": {"on_each_member's_sign": {"agree": 2, "disagree": 0}, "on_each_pair's_order": {"agree": 1, "disagree": 0}, "mean_difference": 0.05, "mean_absolute_difference_as_percent_of_the_mean_size": 3.5, "mean_absolute_difference_in_changes_between_members_as_percent_of_their_mean_size": 0.0}, "rev-vdW-DF2 against r²SCAN+rVV10": {"on_each_member's_sign": {"agree": 2, "disagree": 0}, "on_each_pair's_order": {"agree": 1, "disagree": 0}, "mean_difference": 0.075, "mean_absolute_difference_as_percent_of_the_mean_size": 5.3, "mean_absolute_difference_in_changes_between_members_as_percent_of_their_mean_size": 4.8}, "CCSD(T) on a cluster against r²SCAN+rVV10": {"on_each_member's_sign": {"agree": 2, "disagree": 0}, "on_each_pair's_order": {"agree": 1, "disagree": 0}, "mean_difference": 0.1, "mean_absolute_difference_as_percent_of_the_mean_size": 7.1, "mean_absolute_difference_in_changes_between_members_as_percent_of_their_mean_size": 9.5}, "RPBE against r²SCAN+rVV10": {"on_each_member's_sign": {"agree": 2, "disagree": 0}, "on_each_pair's_order": {"agree": 0, "disagree": 1}, "mean_difference": 0.76, "mean_absolute_difference_as_percent_of_the_mean_size": 53.7, "mean_absolute_difference_in_changes_between_members_as_percent_of_their_mean_size": 123.8}, "ωB97M-V on a cluster against r²SCAN+rVV10": {"on_each_member's_sign": {"agree": 2, "disagree": 0}, "on_each_pair's_order": {"agree": 1, "disagree": 0}, "mean_difference": 0.095, "mean_absolute_difference_as_percent_of_the_mean_size": 6.7, "mean_absolute_difference_in_changes_between_members_as_percent_of_their_mean_size": 4.8}}}, {"quantity": "the reaction energy, in eV", "methods_and_checks": ["Plane-wave PAW DFT on slabs in VASP 6.6.1, with no zero-point terms. A learned potential proposed the structures, r²SCAN+rVV10 converged them, and any other method is a single point on those. This sort of step missed our check against measurements. Against 4 measured apparent activation energies, of silanes with silica's OH and of water with Al–CH₃, with zero-point terms added, r²SCAN+rVV10 was off by 0.27 eV on average (31% of their mean size), and too low in 2. On the same structures the error was 0.26 eV (30%) in HSE06-D3(BJ), 0.28 eV (33%) in rev-vdW-DF2, 0.48 eV (56%) in RPBE. Of 5 differences over 0.3 eV between those cases, r²SCAN+rVV10 had the right sign in 3, and was off by 0.45 eV (55%) on average. One reference was measured in supercritical CO₂, and one is our slope through two measured rates. No barrier of a metal precursor, or on a nitride, was checked. As a rough test of energies, one molecule's ligand exchanges in r²SCAN+rVV10 released this share of a whole cycle's measured heat, which includes the film's condensation: 72% for Al₂O₃. These checks, and any counts of repeated searches, are from calculations in our DFT code, another code. On our DFT code's structures for 81 cases, VASP's barriers and energies differed from that code's by a mean 0.016 eV in r²SCAN+rVV10 (1.4% of their mean size), by 0.009 eV or less in HSE06-D3(BJ) and RPBE (under 1%), and by 0.031 eV in rev-vdW-DF2 (3%). In the 38 quickest of 64 cases that were repeated whole, r²SCAN+rVV10's values differed by a median 0.013 eV (1%). But three of those searches ended with another path or site, and had values up to fourfold, or 1.5 eV, apart. RPBE has no dispersion term, so can put a state that dispersion binds, as it does a large adsorbed molecule, far too high. The methods' agreement is therefore also counted without it. A value “on a cluster” is a hybrid's on the slab, corrected to the named method on a cluster that is cut from it, and so isn't independent of that hybrid's."], "members": [{"member": "one NH₃ from the gas, which leaves bound to the hydrogen halide", "note": "In RPBE another of its products lies lower.", "r²SCAN+rVV10": -0.79, "HSE06-D3(BJ)": -0.7, "rev-vdW-DF2": -0.7, "RPBE": -0.5}, {"member": "one NMe₃ from the gas, which leaves bound to the hydrogen halide", "note": "Its own record lists a doubt. Its barrier is out of a deeper well, in which a bond has already changed.", "r²SCAN+rVV10": -1.1, "HSE06-D3(BJ)": -0.96, "rev-vdW-DF2": -0.97, "RPBE": -0.65}], "agreement": {"margin": 0.03, "all methods but RPBE": {"on_each_member's_sign": {"agree": 2, "disagree": 0}, "on_each_pair's_order": {"agree": 1, "disagree": 0}}, "all methods": {"on_each_member's_sign": {"agree": 2, "disagree": 0}, "on_each_pair's_order": {"agree": 1, "disagree": 0}}, "HSE06-D3(BJ) against r²SCAN+rVV10": {"on_each_member's_sign": {"agree": 2, "disagree": 0}, "on_each_pair's_order": {"agree": 1, "disagree": 0}, "mean_difference": 0.115, "mean_absolute_difference_as_percent_of_the_mean_size": 12.2, "mean_absolute_difference_in_changes_between_members_as_percent_of_their_mean_size": 16.1}, "rev-vdW-DF2 against r²SCAN+rVV10": {"on_each_member's_sign": {"agree": 2, "disagree": 0}, "on_each_pair's_order": {"agree": 1, "disagree": 0}, "mean_difference": 0.11, "mean_absolute_difference_as_percent_of_the_mean_size": 11.6, "mean_absolute_difference_in_changes_between_members_as_percent_of_their_mean_size": 12.9}, "RPBE against r²SCAN+rVV10": {"on_each_member's_sign": {"agree": 2, "disagree": 0}, "on_each_pair's_order": {"agree": 1, "disagree": 0}, "mean_difference": 0.37, "mean_absolute_difference_as_percent_of_the_mean_size": 39.2, "mean_absolute_difference_in_changes_between_members_as_percent_of_their_mean_size": 51.6}}}]}